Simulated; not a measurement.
{"formula": "GdNbO4", "space_group": "I4_1/a", "property": "lattice thermal conductivity", "of": {"temperature_K": 300}, "method": {"name": "harmonic phonons by finite displacements in r²SCAN", "program": "Our DFT code for the forces and phonopy 4.13 for the interpolation, with our own scripts for the force constants and sums", "known_error": "In our tests of r²SCAN, 11 of 136 crystals with a measured structure had an imaginary mode, and in 7 crystals whose lowest mode was at 20i to 73i cm⁻¹, VASP's lay within 9 cm⁻¹ of it."}, "notes": ["Wavevectors q are in the reciprocal axes of the conventional cell.", "The remaining notes are on the crystal's structure and ground state.", "In a wide-gap oxide of Ti, V, Nb, Ta, Mo or W, the gap in r²SCAN is typically 0 to 15% below the measured edge of absorption, by our tests.", "r²SCAN can choose the wrong magnetic order, or give one to a crystal that really has none."], "values": {"conductivity_W_per_m_K": null}, "structure": {"origin_choice": 2, "cell": {"a": 5.25, "c": 11.139}, "sites": [["Gd", "4a", 0, 0.25, 0.125], ["Nb", "4b", 0, 0.25, 0.625], ["O", "16f", 0.1732, -0.0018, 0.2863]], "relaxed_in": "r²SCAN", "starting_structure": "a calculated one from the Open Quantum Materials Database"}, "ground_state": {"method": "r²SCAN", "program": "our DFT code", "energy_above_hull_meV_per_atom": 0, "magnetic_order": "antiferromagnetic"}, "notes_on_the_results": {"notes": ["No conductivity was calculated, since the Boltzmann equation needs every phonon to be real.", "There are imaginary modes at 1 of the 5 wavevectors that were calculated. The lowest calculated mode is 13i cm⁻¹ at q = (3/8, 1/8, 0). It has 36% of its kinetic energy on Gd, 35% on Nb and 29% on O. O moves furthest. So the crystal would probably distort at 0 K, unless zero-point motion prevents it. Heat can make such a structure stable, which harmonic phonons can't show. The interpolation between the waves goes down to 28i cm⁻¹, which may be its own error."]}, "run_times": {"this_property": ["Our DFT code, r²SCAN single point, 12 runs (12 atoms, spin-polarised): from 23 s (72 k-points) to 46 s (96 k-points) on 4 vCPUs (AMD EPYC), summing to 6.5 min.", "Our DFT code, r²SCAN single point, 41 runs (spin-polarised): from 20 s (24 atoms, 36 k-points) to 3.5 min (96 atoms, 12 k-points) on 16 vCPUs (AMD EPYC), summing to 37 min.", "Our DFT code, PBEsol single point, 2 runs (12 atoms, spin-polarised): 10 s (75 k-points) and 18 s (245 k-points) on 4 vCPUs (AMD EPYC).", "Our DFT code, PBEsol relaxation (12 atoms, 75 k-points, spin-polarised, 6 steps): 16 s on 4 vCPUs (AMD EPYC).", "Our DFT code, PBEsol single point with band energies (12 atoms, 245 k-points, bands at 82 k-points, spin-polarised): 14 s on 16 vCPUs (AMD EPYC).", "Our DFT code, PBEsol single point with band energies (12 atoms, 245 k-points, bands at 19 k-points, spin-polarised): 26 s on 4 vCPUs (AMD EPYC).", "Our DFT code, PBEsol DFPT permittivity and Born charges with their ground state (12 atoms, 75 k-points, spin-polarised): 55 s on 16 vCPUs (AMD EPYC).", "phonopy, phonon spectrum and thermal properties from given force constants (12 atoms): 6 s on 4 vCPUs (AMD EPYC).", "phonopy, phonon density of states from given force constants (12 atoms): 4 s on 4 vCPUs (AMD EPYC).", "Together these used 11 vCPU-hours."]}}